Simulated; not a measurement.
{"formula": "K2SeBr6", "space_group": "P4/mnc", "property": "point defect", "of": {"defect": "F on Br's site", "site": ["Br", "8h", 0.2053, 0.2957, 0]}, "method": {"name": "r²SCAN+rVV10 supercell at one k-point, searched from several starting structures in PBEsol, corrected for its size, and set against HSE06's band edges", "program": "VASP 6.6.1, with our DFT code for the band edges and the permittivity, and pydefect 0.10.1 for the correction"}, "notes": ["Charges from +2 to −2 were calculated, in a supercell of 54 atoms whose images lie 10.1 Å apart. There, at one mean-value k-point, away from Γ, VASP relaxed 17 defect structures with PBEsol, and then, with r²SCAN+rVV10, the best at each charge that the defect held. A relaxation stops, often at its first step in the second functional, once it is predicted to gain under 4 meV more in the first or 8 meV in the second, and that gain is counted. One that runs out of steps may have up to 50 meV left. The size correction (after Kumagai and Oba) uses a static permittivity of 7.9 to 10.6 by axis. Of two sites it is on the one that is lowest at a charge of 0, by 0.05 eV in PBEsol. Its other charges were started only there, and on another site its levels may differ.", "An electron that might trap itself beside it wasn't sought. Only the nearest neighbours are listed, so longer bonds may be left out.", "The remaining notes are on the crystal's structure and ground state.", "The gap of a halide in r²SCAN+rVV10 is typically 25 to 35% too narrow, by our tests."], "caution": "Some of these results are doubtful; see the notes after them.", "values": {"stable_charges": null, "transition_levels": null, "formation_energy_with_fermi_level_at_valence_band_top_eV": null, "formation_energy_with_fermi_level_in_mid_gap_eV": null}, "structure": {"cell": {"a": 7.163, "c": 10.763}, "sites": [["K", "4d", 0, 0.5, 0.25], ["Se", "2a", 0, 0, 0], ["Br", "4e", 0, 0, 0.2403], ["Br", "8h", 0.2053, 0.2957, 0]], "relaxed_in": "r²SCAN+rVV10", "starting_structure": "a calculated one from the Materials Cloud three-dimensional crystals database, as copied in the data set Massive Atomic Diversity"}, "ground_state": {"method": "r²SCAN+rVV10", "program": "our DFT code", "energy_above_hull_meV_per_atom": 0, "magnetic_order": "none"}, "notes_on_the_results": {"notes": ["The band edges are HSE06's, by our DFT code, 2.5 eV apart. Aligned by the mean electrostatic potential, HSE06's valence-band top lies 0.24 eV below r²SCAN+rVV10's, and its conduction-band bottom 0.23 eV above r²SCAN+rVV10's, whose gap is 2.01 eV with the supercell's settings. Unless it is said below, a deep level stays put while those edges move, so its depth changes by that edge's shift.", "The defect's levels aren't settled, since at a charge of +2 and −2 the whole cell rearranged. Started from the same rearrangement, the perfect supercell gains nothing that matters in PBEsol, so the rearrangement is the defect's own, and reaches too far for this cell.", "The study goes on without counting those runs of the defect, so none of the numbers below is settled. That leaves no calculated state at a charge of +2 and −2, though one there may be stable. It may lie far lower, so any formation energy below may be far too high, and any charge beyond those that were calculated is a guess. As the Fermi level rises through the gap, the defect's charge goes from +1 to 0, then −1. (+1/0) lies 0.52 eV above the valence-band top and 1.96 eV below the conduction-band bottom: its hole traps itself on a pair of Br that were 3.67 Å apart. That comes from the closed shell's own orbital, counted from the band edge, which avoids the self-interaction that spreads such a carrier. This level moves with that edge, so HSE06's shift is no part of its depth. This study doesn't try the perfect crystal, which may trap a hole as deeply by itself. (0/−1) lies 2.19 eV above the valence-band top and 0.28 eV below the conduction-band bottom.", "At a charge of 0, it has 1 Se at 1.93 Å and 1 K at 2.83 Å, where Br had 1 Se at 2.58 Å and 2 K at 3.40 Å (of which 1 K is now 3.87 Å away), and lies 0.7 Å off the site. At a charge of −1, with one unpaired electron and 91% of the atoms' spin on one Se and two Br, it has 1 Se at 1.94 Å and 1 K at 2.72 Å, where Br had 1 Se at 2.58 Å and 2 K at 3.40 Å (of which 1 K is now 3.85 Å away), and lies 0.7 Å off the site. At a charge of +1 the defect has the trapped hole. It is shared by two Br, which close from 3.67 to 2.99 Å and hold 47% and 44% of its orbital. Another bond of 2.56 Å, between one Br and one Se, lengthens by 0.24 Å.", "Formation energy, not settled: 0.34 eV with the Fermi level in mid-gap (−0.18 eV at the valence-band top and 0.06 eV at the conduction-band bottom), with chemical potentials, counted from the elements at 0 K, of −2.47 eV for F and −0.30 eV for Br, in equilibrium with elemental Se, solid KBr from the Materials Project and solid KSeF₅ (structure by analogy). By these energies the crystal can't form from Br₂ at 1000 K and 1 bar (−1.08 eV for Br), so the growth that needs the least of that gas is taken, whether or not it is the best. Where the energy is below zero, the defect would form until it had moved the Fermi level.", "At a charge of +1 the defect can capture an electron from the conduction-band bottom, which frees 1.96 eV. Its luminescence isn't settled, since its levels aren't, so these numbers are only for information. The atoms then move, by 15.1 amu^½ Å in mass-weighted distance, and give 1.29 eV to phonons, so the emission peaks at 0.66 eV. Of that relaxation, 0.20 eV is the correction for the cell's size, mostly for the ions' polarisation beyond it. The motion and its forces are only those within the cell. By the forces that set off that motion, the phonons' mean energy is 19 meV, and so the Huang–Rhys factor is 67. That makes the band 0.37 eV wide at half its height in the cold, and 0.62 eV at 300 K. The two states' parabolas cross 0.09 eV up, which is the classical barrier to capture without light. Any error in HSE06's gap passes into these energies.", "At a charge of +2 and −2 at least one starting structure didn't settle, or rearranged the whole cell, and is left out.", "These further numbers aren't settled. States at a charge of +2 and −2 aren't counted, since the whole cell rearranged. If they are counted, then by r²SCAN+rVV10's own states, at +2, 0, −1 and −2, without the trapped one, (+2/0) lies 0.14 eV above the valence-band top, and (−1/−2) lies 0.03 eV below the conduction-band bottom.", "Another form of this crystal is 2 meV per atom lower, so this one may be unstable to a distortion that this supercell can't hold."], "on_the_method": {"known_error": "This sort of defect wasn't checked systematically, but donors' levels deeper than 0.1 eV were 0.4 eV from measured ones on average, and anion vacancies' 0.6 eV; formation energies were 0.5 eV off for Schottky and Frenkel pairs, nearly all in halides, and a like calculation of neutral oxygen vacancies was 0.8 eV off."}}, "run_times": {"this_property": ["Our DFT code, r²SCAN single point, 2 runs (18 atoms): 12 s (36 k-points) and 15 s (72 k-points) on 4 vCPUs (AMD EPYC).", "Our DFT code, r²SCAN single point with band energies (18 atoms, 36 k-points, bands at 30 k-points): 11 s on 16 vCPUs (AMD EPYC).", "Our DFT code, r²SCAN single point with band energies (18 atoms, 36 k-points, bands at 13 k-points): 17 s on 4 vCPUs (AMD EPYC).", "Our DFT code, HSE06 single point (18 atoms, 32 k-points): 50 s on 32 vCPUs (Intel Xeon).", "Our DFT code, r²SCAN single point with band energies (18 atoms, 32 k-points, bands at 4 k-points): 13 s on 4 vCPUs (Intel Xeon).", "Our DFT code, r²SCAN DFPT Γ-point phonons, permittivity and Born charges with their ground state (18 atoms, 36 k-points, further k-points of its own for the field's response): 88 s on 16 vCPUs (Intel Xeon).", "pydefect, finite-size charge corrections, 27 runs: 2 to 6 s each on 4 vCPUs (AMD EPYC), summing to 76 s.", "Its runs, timed or not, include those on the perfect crystal, and any on an element, but not those behind its hull of competing phases."]}}